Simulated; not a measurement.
{"formula": "Sc6MgMn2", "space_group": "Immm", "property": "Bader charges", "method": {"name": "r²SCAN, with Bader's analysis of the density", "program": "our DFT code", "known_error": "In our tests on over 100 crystals, our DFT code's and VASP's mean charges of an element differed by 0.01 e in the median, and by about 0.3 e at most, in perchlorates, where our DFT code's match a calculation with all the electrons."}, "notes": ["Sites are numbered by element in the order of the structure's list, and are given only where an element's atoms differ by 0.05 e or more.", "A range is over the atoms of one site, which the magnetic order or its distortion makes unlike.", "A Bader charge is not an oxidation state: in a salt it's usually smaller, and in an alloy it also counts how the atoms share the space.", "Our own script averages the atoms' charges, and gives any maximum of the density on a bond between two like atoms of a non-metal or metalloid to those atoms.", "Electrons between the atoms, as in an electride, count as an atom's unless the density has a maximum there.", "The remaining notes are on the crystal's structure and ground state.", "r²SCAN can give a metal moments that are too large, or that the real one lacks, and can choose the wrong order."], "caution": "The crystal's structure or ground state is in some doubt; see the notes after the results.", "structure": {"cell": {"a": 9.415, "b": 8.977, "c": 9.528}, "sites": [["Sc", "8l", 0, 0.2107, 0.2476], ["Sc", "8m", 0.2902, 0, 0.3142], ["Sc", "8n", 0.2743, 0.187, 0], ["Mg", "2a", 0, 0, 0], ["Mg", "2c", 0.5, 0.5, 0], ["Mn", "4g", 0, 0.3558, 0], ["Mn", "4j", 0.5, 0, 0.1204]], "relaxed_in": "r²SCAN", "starting_structure": "a calculated one from the Alexandria database"}, "values": {"mean_charges_e": {"Sc": 0.97, "Mg": -0.89, "Mn": -2.46}, "charges_of_unlike_sites_e": {"Sc1": {"from": 0.78, "to": 0.86}, "Sc2": 1.01, "Sc3": 1.08, "Mg1": -0.13, "Mg2": -1.65, "Mn1": -2.55, "Mn2": -2.38}, "mean_basin_volumes_Å3": {"Sc": 17.5, "Mg": 28.9, "Mn": 33.8}}, "ground_state": {"method": "r²SCAN", "program": "our DFT code", "energy_above_hull_meV_per_atom": 72, "magnetic_order": "antiferromagnetic", "kind_of_order_is_decided_in_this_method": false}, "notes_on_the_results": {"notes": ["The remaining notes are on the crystal's structure and ground state.", "The magnetic order is undecided, since the lowest states are too close to rank with confidence.", "In its magnetic order, a distortion strains the crystal by up to 0.3% and shifts atoms by up to 0.07 Å, which is averaged out in the structure that is given."]}, "run_times": {"this_property": ["Our DFT code, r²SCAN single point with Bader charges (36 atoms, 128 k-points, spin-polarised): 2.1 min on 16 vCPUs (AMD EPYC)."]}}